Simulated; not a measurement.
{"formula": "ScIrSi", "space_group": "Pnma", "property": "plasma frequency and Fermi velocity", "method": {"name": "r²SCAN", "program": "The DFT code and BoltzTraP2 26.3.1", "known_error": "In our tests on 28 metals, its plasma frequencies missed the measured ones by 13% in the median and were mostly too high, most of all in the magnets Fe and FeSn, at 1.7 and 2.6 times the measured."}, "notes": ["BoltzTraP2 interpolated the bands from 196 irreducible k-points. The sums over the Fermi surface are at 300 K, without spin–orbit coupling. The plasma frequency is Drude's, unscreened. All electrons are taken to have one mean free path λ, which isn't calculated. Correlations that make electrons heavier are left out."], "values": {"plasma_frequency_eV": 1.91, "rms_fermi_velocity_1e5_m_per_s": 2.93, "resistivity_times_mean_free_path_1e-16_ohm_m2": 41.3, "lowest_plasma_frequency_eV": 1.5, "highest_plasma_frequency_eV": 2.1, "resistivity_times_mean_free_path_along_best_axis_1e-16_ohm_m2": 35.0, "resistivity_times_mean_free_path_along_worst_axis_1e-16_ohm_m2": 63.0}, "structure": {"cell": {"a": 6.472, "b": 4.058, "c": 7.268}, "sites": [["Sc", "4c", 0.0095, 0.25, 0.1867], ["Ir", "4c", 0.1601, 0.25, 0.5602], ["Si", "4c", 0.2904, 0.25, 0.8797]], "relaxed_in": "r²SCAN", "starting_structure": "a calculated one from the Materials Project"}, "ground_state": {"method": "r²SCAN", "program": "dft", "energy_above_hull_meV_per_atom": 0, "magnetic_order": "none"}, "notes_on_the_results": {"notes": ["The plasma frequency is 2.10 eV along b, 2.08 along c and 1.50 along a, with a root mean square of 1.91.", "The resistivity times λ is 35.0 × 10⁻¹⁶ Ω m² along c, 35.4 along b and 63.0 along a, with a harmonic mean of 41.3."]}, "run_times": {"this_property": ["r²SCAN single point with band energies, 3 runs (12 atoms, 224 k-points): from 5 s (bands at 81 k-points) to 13 s (bands at 196 k-points) on 16 vCPUs, summing to 28 s.", "BoltzTraP2, band interpolation and Boltzmann transport, 2 runs (12 atoms, 5 bands): 3 s (81 irreducible k-points) and 3 s (196 irreducible k-points) on 4 vCPUs (AMD EPYC).", "Together these used 7.9 vCPU-minutes."]}}